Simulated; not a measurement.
{"formula": "Na10Be4Si4O17", "space_group": "P-43m", "property": "large polarons", "method": {"name": "r²SCAN, by Fröhlich's model and Feynman's solution of it, from the band masses, the Born charges and the vibrations at Γ", "program": "dft", "known_error": "In our tests on six simple semiconductors and halides, the electrons' coupling lay within 20% of the value that follows from measurements in five (listed by Devreese, arXiv:cond-mat/0004497) and was half of it in CuCl (whose measured phonon we took from memory), and holes, edges of d or f bands and compounds of Pb, Bi or Po weren't tested."}, "notes": ["Masses are in electron masses, at the polar phonons' energy from each band edge, and α is the Fröhlich coupling. The model leaves out short-range forces, which can trap a carrier whatever its α.", "The remaining notes are on the crystal's structure and ground state.", "The gap in r²SCAN is typically 20 to 30% too narrow, by our tests."], "values": {"electron_frohlich_coupling": 3.26, "electron_polaron_binding_meV": 185, "electron_polaron_mass_m_e": 0.97, "hole_frohlich_coupling": 7.68, "hole_polaron_binding_meV": null, "hole_polaron_mass_m_e": null, "mean_longitudinal_polar_phonon_meV": 54}, "structure": {"cell": {"a": 7.254}, "sites": [["Na", "3c", 0, 0.5, 0.5], ["Na", "3d", 0.5, 0, 0], ["Na", "4e", 0.3403, 0.3403, 0.3403], ["Be", "4e", 0.1331, 0.1331, 0.1331], ["Si", "4e", 0.7794, 0.7794, 0.7794], ["O", "1a", 0, 0, 0], ["O", "4e", 0.6526, 0.6526, 0.6526], ["O", "12i", 0.2612, 0.2612, 0.0001]], "relaxed_in": "r²SCAN", "starting_structure": "a calculated one from the Materials Project"}, "ground_state": {"method": "r²SCAN", "program": "dft", "energy_above_hull_meV_per_atom": 3, "magnetic_order": "none"}, "notes_on_the_results": {"notes": ["ε∞ is 2.45 and ε₀ is 7.63, and 1/ε∞ − 1/ε₀, as a mean over directions, is 0.277. The longitudinal polar modes that screen most lie between 23 and 131 meV. One mean stands for them only roughly.", "Electrons, at Γ: the conductivity mass is 0.48, and α uses ⟨√m⟩² = 0.48. Summed over the polar modes, α is 3.26, and with a mean phonon of 54 meV the length √(ħ/2mω) is 12.0 Å. The polaron is bound by 185 meV, and its mass is 0.97.", "Holes, at R: the conductivity mass is 2.7, and α uses ⟨√m⟩² = 2.7. Summed over the polar modes, α is 7.68, and with a mean phonon of 54 meV the length √(ħ/2mω) is 5.1 Å. The polaron is bound by 497 meV, and its mass is 66. The polaron's binding and mass count as no value, since so strongly coupled a carrier may well trap itself and hop, which a large polaron's model doesn't describe."]}, "run_times": {"this_property": ["r²SCAN DFPT Γ-point phonons, permittivity and Born charges with their ground state (35 atoms, 32 k-points, further k-points of its own for the field's response): 48 s on 16 vCPUs (AMD EPYC).", "r²SCAN single point with band energies, 2 runs (35 atoms, 32 k-points, bands at 49 k-points): 15 to 16 s each on 16 vCPUs (AMD EPYC).", "Together these used 21 vCPU-minutes."]}}